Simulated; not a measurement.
{"formula": "SrSnO3", "space_group": "Cmcm", "property": "point defect", "of": {"defect": "Sn on Sr's site"}, "method": {"name": "r²SCAN supercell at one k-point, searched from several starting structures in PBEsol, corrected for its size, and set against HSE06's band edges", "program": "VASP 6.6.1, with our DFT code for the band edges and the permittivity, and pydefect 0.10.1 for the correction"}, "notes": ["Charges from +2 to 0 were calculated, in a supercell of 50 atoms whose images lie 9.5 Å apart. There, at one mean-value k-point, away from Γ, VASP relaxed twelve defect structures with PBEsol, and then, with r²SCAN, the best at each charge that the defect held. A relaxation stops, often at its first step in the second functional, once it is predicted to gain under 4 meV more in the first or 8 meV in the second, and that gain is counted. One that runs out of steps may have up to 50 meV left. The size correction (after Kumagai and Oba) uses a static permittivity of 11.0 to 13.3 by axis.", "The remaining notes are on the crystal's structure and ground state.", "The gap in r²SCAN is typically 20 to 30% too narrow, by our tests."], "caution": "Some of these results are doubtful; see the notes after them.", "values": {"host_band_gap_eV": 4.13, "stable_charges": null, "transition_levels": [{"charges": "+2/0", "above_valence_band_eV": 2.36, "below_conduction_band_eV": 1.77}], "formation_energy_with_fermi_level_at_valence_band_top_eV": {"+2": -3.89, "+1": -1.42, "0": 0.83}, "formation_energy_with_fermi_level_in_mid_gap_eV": 0.24, "growth_for_these_energies": {"favours_the_defect": "most", "chemical_potentials_from_elements_at_0_K_eV": {"Sn": 0.0, "Sr": -3.59}, "in_equilibrium_with": ["the phases into which the crystal would decompose, in its place", "elemental Sn", "solid Sr₃Sn₂O₇ from the Materials Project", "solid Sr₂Sn₃O₈ (structure by analogy)"]}, "opposite_growth": {"chemical_potentials_from_elements_at_0_K_eV": {"Sn": -3.55, "Sr": -5.37}, "in_equilibrium_with": ["the phases into which the crystal would decompose, in its place", "O₂ gas at 1000 K and 1 bar", "solid Sr₃Sn₂O₇ from the Materials Project", "solid Sr₂Sn₃O₈ (structure by analogy)"], "adds_to_formation_energy_eV": 1.77}, "capture_of_a_carrier": {"charge_before": 0, "captures": "hole", "zero_phonon_line_eV": 2.25, "relaxation_energy_eV": 0.74, "mean_phonon_energy_meV": 55, "huang_rhys_factor": 13.4, "classical_barrier_to_nonradiative_capture_eV": 0.76, "emission_peak_if_radiative_eV": 1.51, "emission_width_at_300_K_eV": 0.54}}, "structure": {"cell": {"a": 3.187, "b": 10.78, "c": 7.706}, "sites": [["Sr", "4c", 0, 0.2562, 0.25], ["Sn", "4a", 0, 0, 0], ["O", "4c", 0, 0.9337, 0.25], ["O", "8f", 0, 0.3748, 0.5489]], "relaxed_in": "r²SCAN", "starting_structure": "a calculated one from the Alexandria database"}, "ground_state": {"method": "r²SCAN", "program": "our DFT code", "energy_above_hull_meV_per_atom": 68, "magnetic_order": "none"}, "notes_on_the_results": {"notes": ["Aligned by the mean electrostatic potential, HSE06's valence-band top lies 0.84 eV below r²SCAN's, and its conduction-band bottom 0.14 eV above r²SCAN's, whose gap is 3.15 eV with the supercell's settings. These values leave out spin–orbit coupling, which hardly changes the ground state's gap. Unless it is said below, a deep level stays put while those edges move, so its depth changes by that edge's shift.", "The level (+2/0) takes more than one electron at once (negative U), and there the charge +1 lies 0.11 eV higher.", "At a charge of +2, it has 7 O at 2.09 to 2.69 Å, where Sr had 8 O at 2.49 to 2.63 Å (of which 1 O is now 2.91 Å away), and lies 0.3 Å off the site, and 2 O atoms have moved 0.6 to 0.7 Å towards the defect's site. At a charge of 0, it has 4 O at 2.16 to 2.42 Å, where Sr had 8 O at 2.49 to 2.63 Å (of which 4 O are now 2.95 Å away), and lies 0.4 Å off the site.", "These energies put the crystal 29 meV per atom above its competing phases of other formulas, which is within the functional's error, so it is taken as level with them, which narrows the chemical potentials' range or fixes them.", "At a charge of 0 the defect can capture a hole from the valence-band top, which frees 2.25 eV. The atoms then move, by 1.7 amu^½ Å in mass-weighted distance, and give 0.74 eV to phonons, so the emission peaks at 1.51 eV. Of that relaxation, 0.37 eV is the correction for the cell's size, mostly for the ions' polarisation beyond it. The motion and its forces are only those within the cell. By the forces that set off that motion, the phonons' mean energy is 55 meV, and so the Huang–Rhys factor is 13. That makes the band 0.48 eV wide at half its height in the cold, and 0.54 eV at 300 K. The two states' parabolas cross 0.76 eV up, which is the classical barrier to capture without light. Any error in HSE06's gap passes into these energies. This capture is at the level (+1/0), 2.25 eV above the valence-band top and 1.88 eV below the conduction-band bottom. That isn't among the levels above, since the state at a charge of +1 misses being stable by 0.11 eV where it comes nearest. In that state, with one unpaired electron and 40% of the atoms' spin on one Sn, it has 4 O at 2.09 to 2.36 Å, where Sr had 8 O at 2.49 to 2.63 Å (of which 4 O are now 2.85 to 2.92 Å away), and lies 0.4 Å off the site. Stiff modes rule the phonons' mean energy, so the Huang–Rhys factor is a lower bound. The hole is taken from its band's edge, though by this method it first traps itself in this crystal, by 0.78 eV, which would lower the zero-phonon line by as much. In our tests in GaN, this method's emission peaks were 0.15 to 0.9 eV too low.", "No run was made at a negative charge, since the search stops where PBEsol shows no level of the defect's own for more electrons, so such a state isn't ruled out.", "A separate search, for the crystal's doping limits, found this defect lower, with a formation energy at the valence-band top of −4.29 eV at a charge of +3. So which charges are stable isn't settled, nor is any level or energy that this undercuts.", "These numbers aren't settled, and are only for information. The charges that came out stable are +2 and 0.", "O₂ is taken as no richer than at 1000 K and 1 bar, and all else is at 0 K. With the Fermi level less than 1.94 eV above the valence-band top its energy is below zero, so it would form until it had pushed the Fermi level back.", "Only the nearest neighbours are listed, so longer bonds may be left out. HSE06 often makes so wide a gap too narrow, by a few tenths of an eV or, in the widest, by over 2 eV, so levels may lie further from one edge or both than is given, and one just inside the true gap may be missed. The edges' error also passes into the formation energies of charged states, and of those with a shallow or localised carrier.", "The remaining notes are on the crystal's structure and ground state.", "The crystal lies 68 meV per atom above another structure of this formula, a measured one (COD 9014162) in space group Pnma."], "on_the_method": {"known_error": "This sort of defect wasn't checked systematically, but donors' levels deeper than 0.1 eV were 0.4 eV from measured ones on average, and anion vacancies' 0.6 eV; formation energies were 0.5 eV off for Schottky and Frenkel pairs, nearly all in halides, and a like calculation of neutral oxygen vacancies was 0.8 eV off."}}, "run_times": {"this_property": ["Our DFT code, r²SCAN single point (10 atoms, 80 k-points): 4 s on 4 vCPUs (AMD EPYC).", "Our DFT code, HSE06 single point with band energies (10 atoms, 48 k-points, bands at 1 k-point): 31 s on 16 vCPUs (Intel Xeon).", "Our DFT code, r²SCAN single point with band energies (10 atoms, 144 k-points, bands at 4 k-points): 9 s on 4 vCPUs (Intel Xeon).", "Our DFT code, r²SCAN DFPT Γ-point phonons, permittivity and Born charges with their ground state (10 atoms, 80 k-points, further k-points of its own for the field's response): 31 s on 16 vCPUs (Intel Xeon).", "pydefect, finite-size charge corrections, 11 runs: 1 to 2 s each on 4 vCPUs (AMD EPYC), summing to 21 s.", "Its runs, timed or not, include those on the perfect crystal, and any on an element, but not those behind its hull of competing phases."]}}